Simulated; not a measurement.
{"formula": "Li2PuAu2Sb2", "space_group": "R-3m", "property": "band gap", "method": {"name": "HSE06, without phonons or spin–orbit coupling", "program": "dft", "known_error": "In our tests HSE06 closed several narrow gaps, of up to 0.3 eV, and an optical one of 0.75 eV. A zero can also be false where the real crystal has a lower symmetry."}, "notes": ["The remaining notes are on the crystal's structure and ground state.", "A partly filled 5f shell has several states in r²SCAN, and a calculation can end in one that is up to 0.1 eV per atom above the lowest, with another gap and another ranking of the magnetic orders. In our tests, r²SCAN's volumes for metals with moments on plutonium ran from 6% too small to 10% too large.", "The ground state's moments on plutonium are the spins alone, without the orbital moments that spin–orbit coupling brings. The real moments on plutonium, and their order, may be quite different, and in many such metals they vanish.", "DFT can miss strong correlation in the 5f bands of plutonium, so the real states at the Fermi level may be quite different.", "r²SCAN can give a metal moments that are too large, or that the real one lacks, and can choose the wrong order."], "caution": "Some of these results are doubtful; see the notes after them.", "values": {"band_gap_eV": 0.0}, "structure": {"cell": {"a": 4.536, "c": 24.715}, "sites": [["Li", "6c", 0, 0, 0.1434], ["Pu", "3a", 0, 0, 0], ["Au", "6c", 0, 0, 0.4418], ["Sb", "6c", 0, 0, 0.2598]], "relaxed_in": "r²SCAN", "starting_structure": "a calculated one from the Alexandria database"}, "ground_state": {"method": "r²SCAN", "program": "dft", "energy_above_hull_meV_per_atom": 0, "band_gap_eV": 0.0, "band_gap_with_spin_orbit_eV": 0.0, "magnetic_order": "antiferromagnetic"}, "notes_on_the_results": {"notes": ["HSE06's state is the lower of two that were found with the d or f orbitals filled differently, by 3 meV per atom.", "The remaining notes are on the crystal's structure and ground state.", "Spin–orbit coupling takes the ground state's density of states at the Fermi level from 0.52 to 0.39 per eV per atom."]}, "run_times": {"this_property": ["HSE06 single point with band energies, 2 runs (14 atoms, 54 k-points, bands at 12 k-points, spin-polarised): 85 to 86 min each on 16 vCPUs (Intel Xeon).", "PBEsol+U single point, 5 runs (14 atoms, 12 k-points, spin-polarised): 16 to 81 s each on 4 vCPUs (AMD EPYC), summing to 4.1 min.", "PBEsol+U search for the lowest filling of the orbitals (14 atoms, 12 k-points, spin-polarised, light settings): 4.2 min on 4 vCPUs (AMD EPYC).", "HSE06 single point with band energies, with its SCF unconverged, 4 runs (14 atoms, 54 k-points, bands at 12 k-points, spin-polarised): 5.8 to 10 min each on 16 vCPUs (Intel Xeon), summing to 31 min.", "Together these used 55 vCPU-hours."]}}